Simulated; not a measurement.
{"capacitor": "A film of monoclinic (P2₁/c) HfO₂ (001), 8 cation planes thick, at the polar bulk's lattice, between O-ended RuO₂(100) electrodes", "model": "It's a periodic stack at 0 K, which starts as one domain with abrupt, coherent interfaces, though the search may move their outermost anions. One slab of the electrode joins the film's top to the next image's bottom, which shorts the capacitor. The cell's area is 78.5 Å², each plane has 6 of the film's cations, and the electrodes are strained onto it. Below, the bulk is a crystal that is held at the film's lattice in the plane, and relaxed across it. Unless a change is named, the film starts stoichiometric, with each face ending in half of a plane of O, one for each outermost cation. Its twofold axis lies in the plane, along the polar bulk's long axis, and is listed first. Polarisation is counted from the cubic fluorite's, with every O kept between its two planes of cations.", "method": "Plane-wave PAW DFT in VASP 6.6.1 at 520 eV, with 2 irreducible k-points, Gaussian smearing of 0.15 eV and no spin. For each face the learned potential PET-MAD proposed structures, from a basin-hopping search of the registry and the outermost atoms' places, at one orientation of the electrode. Where it found several low ones, they were ranked by three DFT steps each, in a film of 6 cation planes whose middle was held as in the bulk. The whole stack's atoms and its third cell vector were then relaxed in r²SCAN+rVV10, with PET-MAD proposing the steps. Every other method is a single point on that structure. A barrier is the distance from the Fermi level to the film's band edge, extrapolated to its outermost cations along the straight line of the electrostatic potential at its middle's atoms, whose slope is the field. In a polar (001) fluorite that line is fitted with a tail from each face, which falls to 31% a plane, so its field is the one that the middle would have without the faces' distortions. r²SCAN+rVV10's edges are those of a crystal that repeats the film's middle, on a Γ-centred mesh and without spin–orbit coupling. Each other method's edges are those, moved by its difference from r²SCAN+rVV10 in the bulk. r²SCAN+rVV10, PBEsol, LDA and RPBE, whose gaps are too small, are each self-consistent in the whole stack, as is TASK, whose gap is wider. The values with HSE06's edges keep r²SCAN+rVV10's potential and Fermi level in the stack. The polarisation is the Berry phase of the crystal that repeats the middle, and the displacement field adds the electrons' response to the film's field, by PBEsol's optical permittivity. A layer's offset is null where it lacks a fifth or more of the bulk's anions. A contact is a pair within 1.2 times the sum of its covalent radii, and isn't a bond where anions lie between two metals.", "known_errors": "These ideal interfaces miss our marks against measured ones, which are rough, oxidised and full of defects. Our 52 barriers with HSE06's edges are a mean of 0.6 eV (28%) off, counting three that we couldn't calculate as wholly wrong, and their changes between electrodes 0.47 eV (94%), with 71% of signs right. In GaN the Fermi level always came out too near the valence band, by up to 1.2 eV. In our own tests, HSE06 in the whole stack differed from its edges alone by a mean of 0.15 eV, and by up to 0.7 (25%). An electrode twice as thick moved two stacks' barriers by up to 0.07 eV (3%), and Quantum ESPRESSO matched VASP's PBEsol barriers to a mean of 0.01 eV (under 1%). These energies have no measured values to be checked against. Faces of nearly the same energy can have very different barriers, and the search can miss a lower one. Between HfO₂, Hf₀.₅Zr₀.₅O₂ and ZrO₂ on one electrode, beyond the usual shift between those films, 30% of the barriers differed by over 0.25 eV (14% of their mean), and the worst by 2.5 eV, which can reverse the change on switching. So such a difference may come from the face that was found, and not from the film or electrode.", "numerical_checks": "The relaxation took 5 DFT points, and left a largest force of 0.031 eV/Å. A single point with spin, repeated with a tighter tolerance as it hadn't settled, ended with moments of up to 1.38 µB, on Ru, and an energy 0.978 eV a cell lower. A finer k-mesh moves PBEsol's barriers by up to 0.005 eV (0.1% of its gap), and the voltage across the film from -0.000 to -0.000 V. Spin moves r²SCAN+rVV10's barriers by up to 0.027 eV (0.6% of its gap), and the voltage across the film from -0.001 to -0.003 V.", "doubts": ["In the capacitor that it's compared with, spin moves r²SCAN+rVV10's barriers by up to 0.121 eV (2.5% of its gap), and the voltage across the film from -1.713 to -1.821 V (by 6%)."], "the_film's_bulk": {"lattice": "held at the film's in the plane", "atoms_in_its_cell": 12, "that_cell's_r²SCAN+rVV10_edges_A": [5.221, 5.012, 5.23], "angles_deg": [98.7, 90.0, 90.0], "gaps_eV": {"r²SCAN+rVV10": 4.65, "PBEsol": 4.08, "LDA": 4.0, "RPBE": 4.26, "TASK": 5.51, "HSE06": 5.78}, "the_polar_phase's_r²SCAN+rVV10_polarisation_across_the_film_uC_per_cm2": 54.8, "its_PBEsol_optical_permittivity": 5.0}, "the_electrodes": {"crystal": "rutile RuO₂", "face": "O-ended RuO₂(100)", "r²SCAN+rVV10_bulk_a_b_c_A": [4.474, 4.474, 3.113], "principal_strains_to_fit_the_film_percent": [-1.7, -4.4], "atomic_planes": 15, "atoms_in_its_first_plane": {"O": 6}}, "against_the_polar_film": {"about": "Both capacitors have the same atoms and the polar bulk's lattice in the plane, and each has its own lowest interfaces.", "this_film": "It stays monoclinic.", "the_polar_film": "It stays polar, with 70% of the bulk's polarisation across its middle.", "energy_over_the_polar_capacitor_meV_per_formula_unit": {"r²SCAN+rVV10": 2.0, "PBEsol": -10.0, "LDA": 4.0, "RPBE": -45.0, "the_methods_agree_in_sign": "no", "PBEsol_on_a_finer_k-mesh": -11.0, "r²SCAN+rVV10_with_spin": 12.0}, "the_same_for_the_bulk_crystals_in_that_plane_meV_per_formula_unit": {"r²SCAN+rVV10": -40.0, "PBEsol": -53.0, "LDA": -45.0, "RPBE": -77.0}, "what_the_two_interfaces_and_the_field_add_to_that_difference_J_per_m2": {"r²SCAN+rVV10": 0.41, "PBEsol": 0.42, "LDA": 0.49, "RPBE": 0.31}}, "the_film": {"outcome": "It stays monoclinic.", "between_the_outermost_cation_planes_A": 17.99, "barriers_at_the_bottom_and_top_eV": {"HSE06's edges on r²SCAN+rVV10's line-up": {"for_electrons": [3.47, 3.47], "for_holes": [2.28, 2.28]}, "r²SCAN+rVV10": {"for_electrons": [3.07, 3.07], "for_holes": [1.56, 1.56]}, "PBEsol": {"for_electrons": [2.59, 2.59], "for_holes": [1.47, 1.47]}, "LDA": {"for_electrons": [2.52, 2.52], "for_holes": [1.45, 1.45]}, "RPBE": {"for_electrons": [2.78, 2.78], "for_holes": [1.45, 1.45]}, "TASK": {"for_electrons": [3.7, 3.7], "for_holes": [1.79, 1.79]}, "PBEsol_on_a_finer_k-mesh": {"for_electrons": [2.59, 2.59], "for_holes": [1.46, 1.46]}, "r²SCAN+rVV10_with_spin": {"for_electrons": [3.05, 3.04], "for_holes": [1.58, 1.58]}}, "upward_field_in_the_film_MV_per_cm": {"r²SCAN+rVV10": 0.0, "PBEsol": 0.0, "LDA": 0.0, "RPBE": 0.0, "TASK": 0.0}, "r²SCAN+rVV10_in_the_middle": {"upward_polarisation_of_its_structure_at_no_field_uC_per_cm2": 0.0, "upward_displacement_field_uC_per_cm2": 0.0, "strain_across_the_film_percent": 0.3}, "r²SCAN+rVV10_cation_planes_from_the_bottom": {"height_A": [0.0, 2.52, 5.11, 7.7, 10.29, 12.88, 15.47, 17.99], "cations'_offset_above_their_layer's_anions_A": [null, 0.0, 0.0, 0.0, 0.0, 0.0, 0.0, null], "that_offset_in_the_bulk_A": [0.0, 0.0, 0.0, 0.0, 0.0, 0.0, 0.0, 0.0], "states_at_the_Fermi_level_per_eV_and_cation": [0.042, 0.002, 0.00019, 1.5e-05, 1.5e-05, 0.00019, 0.002, 0.042], "cations'_mean_Bader_charge_e": [2.62, 2.64, 2.64, 2.64, 2.64, 2.64, 2.64, 2.62]}, "r²SCAN+rVV10_interfaces": {"bottom": {"outermost_cations_to_the_electrode's_first_plane_A": 1.81, "that_plane's_buckling_A": 0.63, "outermost_non-metals'_heights_beyond_those_cations_A": {"O": [-0.59, 0.61, 0.96, 1.08, 1.14, 1.24]}, "contacts_from_the_film_to_the_electrode": [{"pair": "O–Ru", "per_nm2": 6.4, "shortest_and_mean_A": [1.88, 1.99]}, {"pair": "Hf–O", "per_nm2": 10.2, "shortest_and_mean_A": [2.08, 2.26]}, {"pair": "Hf–Ru", "per_nm2": 15.3, "shortest_and_mean_A": [2.78, 3.38]}], "the_film_is_reconstructed_here": "Its atoms under the outermost cations lie up to 0.6 Å from the bulk's sites.", "Bader_charge_of_the_electrode's_nearer_half_e_per_nm2": -1.33, "outermost_non-metals'_mean_Bader_charges_e": {"O": -1.15}, "search": "PET-MAD relaxed 192 structures, and DFT tried 4. In J/m² over the chosen one they had 0.01, 0.00, 0.16, 0.14 in r²SCAN+rVV10, roughly, and -0.00, 0.00, 0.11, 0.16 on PET-MAD."}, "top": {"outermost_cations_to_the_electrode's_first_plane_A": 1.81, "that_plane's_buckling_A": 0.63, "outermost_non-metals'_heights_beyond_those_cations_A": {"O": [-0.59, 0.61, 0.96, 1.09, 1.14, 1.24]}, "contacts_from_the_film_to_the_electrode": [{"pair": "O–Ru", "per_nm2": 6.4, "shortest_and_mean_A": [1.88, 1.99]}, {"pair": "Hf–O", "per_nm2": 10.2, "shortest_and_mean_A": [2.08, 2.26]}, {"pair": "Hf–Ru", "per_nm2": 14.0, "shortest_and_mean_A": [2.78, 3.34]}], "the_film_is_reconstructed_here": "Its atoms under the outermost cations lie up to 0.6 Å from the bulk's sites.", "Bader_charge_of_the_electrode's_nearer_half_e_per_nm2": -1.32, "outermost_non-metals'_mean_Bader_charges_e": {"O": -1.15}, "search": "PET-MAD relaxed 192 structures, and DFT tried 4. In J/m² over the chosen one they had 0.02, 0.00, 0.02, 0.02 in r²SCAN+rVV10, roughly, and -0.00, 0.00, 0.00, 0.00 on PET-MAD."}}, "r²SCAN+rVV10_structure": {"formula": "O156Hf48Ru30", "cell_A": [[5.221, 0.0, 0.0], [0.0, 15.035, 0.0], [1.43, -1.585, 32.719]], "only_these_atoms_are_printed": "those from 0.7 Å inside the outermost cations' planes to 3.7 Å outside", "atoms_x_y_z_A": "O 0.97 12.54 -3.59; O 2.59 10.00 -3.56; O 4.40 7.52 -3.51; O 0.93 4.92 -3.50; O 4.42 14.82 -3.50; O 2.69 2.39 -3.44; Ru 0.90 10.77 -2.84; Ru 4.49 12.96 -2.70; Ru 2.82 0.54 -2.69; Ru 1.06 3.12 -2.68; Ru 2.77 8.27 -2.67; Ru 4.60 5.77 -2.64; O 2.83 13.70 -2.05; O 1.07 9.03 -2.03; O 4.35 11.17 -1.86; O 2.92 6.44 -1.76; O 4.74 4.00 -1.74; O 1.42 1.47 -1.42; O 3.93 1.16 -1.24; O 0.34 6.36 -1.14; O 1.61 11.36 -1.08; O 3.78 8.73 -0.96; O 4.75 13.41 -0.61; Hf 0.15 10.05 -0.26; Hf 0.23 0.23 -0.18; Hf 2.93 12.51 -0.07; Hf 0.19 4.72 0.11; Hf 2.75 7.28 0.13; O 2.07 4.00 0.18; Hf 2.90 2.17 0.26; O 1.86 14.11 0.38; O 1.45 8.75 0.57; O 4.77 2.88 0.59; O 0.48 6.87 17.40; O 3.80 1.00 17.42; O 3.39 10.67 17.61; Hf 2.35 7.58 17.73; O 3.17 5.76 17.81; Hf 2.50 2.47 17.86; Hf 5.06 5.03 17.88; Hf 2.32 12.28 18.06; Hf 5.02 9.53 18.17; Hf 5.10 14.74 18.25; O 0.50 11.38 18.60; O 1.47 1.03 18.95; O 3.64 13.44 19.08; O 4.90 3.39 19.13; O 1.32 8.60 19.23; O 3.83 8.28 19.40; O 0.51 5.76 19.73; O 2.32 3.32 19.75; O 0.89 13.63 19.85; O 4.17 0.73 20.02; O 2.42 11.10 20.04; Ru 0.65 3.99 20.63; Ru 2.47 1.50 20.66; Ru 4.19 6.64 20.67; Ru 2.43 9.22 20.68; Ru 0.76 11.83 20.69; Ru 4.34 14.03 20.84; O 2.56 7.37 21.43; O 4.32 4.84 21.49; O 0.83 9.97 21.49; O 0.84 2.25 21.50; O 2.65 14.79 21.55; O 4.28 12.25 21.58"}}, "notes_on_the_results": {"doubts": ["Spin moves one of its differences of energy by 0.48 eV a cell (by 446%), as is shown beside it."]}, "run_times": ["r²SCAN+rVV10 relaxation of the film's bulk crystal in VASP, 2 runs (12 atoms): 678 to 857 s each on 32 vCPUs (AMD EPYC).", "r²SCAN+rVV10, PBEsol, LDA, RPBE, TASK band edges of the film's bulk crystal in VASP, 2 runs (12 atoms): 100 to 106 s each on 32 vCPUs (AMD EPYC).", "HSE06 band edges of the film's bulk crystal in VASP, 2 runs (12 atoms): 1,671 to 2,133 s each on 32 vCPUs (AMD EPYC).", "r²SCAN+rVV10 Berry phases and PBEsol optical permittivity of the film's bulk crystal in VASP (12 atoms): 1,045 s on 32 vCPUs (AMD EPYC).", "r²SCAN+rVV10 relaxation of an electrode's bulk crystal in VASP (6 atoms): 665 s on 16 vCPUs (AMD EPYC).", "search for an interface's structure with the learned potential PET-MAD, 4 runs (162 atoms): 937 to 1,209 s each on 32 vCPUs (AMD EPYC, Intel Xeon).", "first relaxation of a capacitor with the learned potential PET-MAD, 16 runs (198 to 234 atoms): 14 to 53 s each on 8 vCPUs (AMD EPYC, Intel Xeon).", "r²SCAN+rVV10 relaxation of a capacitor in VASP, with steps from PET-MAD, 17 runs (198 to 234 atoms): 2,142 to 11,574 s each on 32 vCPUs (AMD EPYC, Intel Xeon).", "r²SCAN+rVV10 single point of a capacitor in VASP, with Bader charges by critic2, 2 runs (234 atoms): 2,277 to 3,818 s each on 32 vCPUs (AMD EPYC).", "PBEsol, LDA, RPBE single points of a capacitor in VASP, 2 runs (234 atoms): 1,567 to 2,683 s each on 32 vCPUs (AMD EPYC, Intel Xeon).", "PBEsol single point of a capacitor in VASP, 2 runs (234 atoms): 1,925 to 2,604 s each on 32 vCPUs (AMD EPYC, Intel Xeon).", "r²SCAN+rVV10 single point of a capacitor with spin in VASP, 2 runs (234 atoms): 3,153 to 6,064 s each on 32 vCPUs (AMD EPYC, Intel Xeon).", "tighter r²SCAN+rVV10 single point of a capacitor with spin in VASP (234 atoms): 4,641 s on 32 vCPUs (AMD EPYC).", "TASK single point of a capacitor in VASP, 2 runs (234 atoms): 1,362 to 2,484 s each on 32 vCPUs (AMD EPYC, Intel Xeon).", "r²SCAN+rVV10 band edges and Berry phase of a crystal that repeats the film's middle in VASP, 2 runs (12 atoms): 77 to 111 s each on 32 vCPUs (AMD EPYC, Intel Xeon)."]}